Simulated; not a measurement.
{"title": "HCl breaking the last Si–O back bond of (*O)SiF₃, with H₂O as the proton's relay, on α-quartz SiO₂(0001) with 9.7 geminal silanols per nm² (after 1 HF)", "sort": "cleavage of the last back bond", "process": "chemical etching, by neutral molecules or atoms in a vacuum, with no ions, light or solvent", "equation": "(*O)SiF₃ + HCl(g) + H₂O(g) → *OH + H₂O(g) + SiClF₃(g)", "notation": "A star marks an atom that is bound to the rest of the solid, a dot a dangling bond, and (g) one molecule or atom in the gas.", "surface": "α-quartz SiO₂(0001) with 9.7 geminal silanols per nm². On the reacting Si atom, F and F took the place of OH and OH. The surface had already been through (*O)₂SiF₂ + HF(g) → (*O)SiF₃ + *OH. Each earlier step gave the lowest such product that a search found, whatever its barrier.", "molecules": ["HCl, hydrogen chloride", "H₂O, water"], "series": [{"series": "A molecule breaks one of a surface atom's bonds (the proton's relay: H₂O; the surface: α-quartz SiO₂(0001) with 9.7 geminal silanols per nm²; the site: 1; the bond: to *O (a back bond); the atom's end groups: F₃; the atom's bonds to the solid: 1; the earlier steps: 1 × HF)", "what_changes": "the etchant", "here": "HCl"}, {"series": "A molecule breaks one of a surface atom's bonds (the etchant: HCl; the surface: α-quartz SiO₂(0001) with 9.7 geminal silanols per nm²; the site: 1; the bond: to *O (a back bond); the atom's end groups: F₃; the atom's bonds to the solid: 1; the earlier steps: 1 × HF)", "what_changes": "the proton's relay", "here": "H₂O"}, {"series": "A molecule breaks one of a surface atom's bonds (the etchant: HCl; the proton's relay: H₂O; the surface: α-quartz SiO₂(0001) with 9.7 geminal silanols per nm²; the site: 1; the atom's end groups at first: F₂; the kind of bond: one to the solid; the earlier steps' gas: HF)", "what_changes": "the number of earlier steps on that atom", "here": "1, (*O)SiF₃, bond to *O (a back bond)"}], "method": {"slab": "The slab was cut from the bulk crystal, with five planes of Si. Its lowest layers are held at the bulk's places, and their cut bonds are capped with OH. Its top was annealed with the learned potential PET-MAD-S 1.6, and r²SCAN+rVV10 then chose among several forms. For this record DFT relaxed all but the 56 held atoms of the slab's 147 (Si₃₅H₂₇O₈₂F₃), in a periodic cell of 12.88 by 12.88 Å at 120° (1.44 nm²) that is 27.5 Å high. The cell's sides and the held atoms' places were set beforehand, with our DFT code, another plane-wave PAW code.", "dft": "Plane-wave PAW DFT in VASP 6.6.1, with a cutoff of 500 eV, the Γ point alone, Gaussian smearing of 0.01 eV and a dipole correction. Each gas is one molecule in a box, at the same cutoff. The PAW datasets are VASP's Cl_h, F_GW_new, H_GW, O_GW_new and Si, whose projectors are applied in real space on slabs. Structures were converged on r²SCAN+rVV10's own forces, to 0.03 eV/Å unless a doubt says otherwise, by our optimiser, in which a learned potential only chooses the next point. Each energy is then a single point from a fresh start, with its total moment held at a whole number. Where a closed shell on a slab had orbitals that polarise easily, or a narrow gap, a start with opposed moments was tried too, and a triplet if that won, if the gap was narrow or, in r²SCAN+rVV10, if one atom had filled and empty levels close together. A molecule with a small gap was tried at other total moments. Other methods began from r²SCAN+rVV10's moments, and on a slab kept an open shell's total. The lowest state is given, and that search can miss a lower one. The values in HSE06-D3(BJ), rev-vdW-DF2 and RPBE are such single points on r²SCAN+rVV10's structures, and not those methods' own minima or saddles. RPBE has no dispersion term, so can put a state that dispersion binds, as it does a large adsorbed molecule, far too high. Short launches in RPBE start each run, seed its spins, and print the charges of r²SCAN+rVV10's orbitals, which they then hold still. Their energies and forces, of which VASP can warn, aren't used. HSE06's exact exchange is on VASP's coarser grid (PRECFOCK = Fast), which by an estimate puts about 1% of such cases off by 0.02 to 0.05 eV, or over 10% of a small value.", "search": "Paths were searched with the potential PET-MAD (PET-MAD-S 1.6, learned from r²SCAN without spin), with D3(BJ) added. From 1 choice of reacting atoms it relaxed 158 poses with the bonds half made, tried to climb from 9 of them to saddles, and drove the bonds from 16 other starts, and found 19 paths, repeats included. 5 of the lowest paths were then tried in DFT. The record gives one that runs downhill from the gas if there is one, and otherwise the lowest, preferring those without side reactions. Each saddle has a negative curvature in DFT, and was followed down on both sides. A lower path, or another reaction altogether, may exist. Any barrier between the gas and the path's start wasn't searched for in DFT. Beside those counts, a second search from 27 new starts, with another learned potential, offered DFT two further paths. The path that is given came from it. The lowest product was also sought by a second search, from new starts. Adsorbed forms were then sought again, by 236 relaxations on PET-MAD, this time also keeping those in which a proton passes to a base. DFT relaxed 2 of the new forms, which gave the adsorbed complex.", "clusters": "A value “on a cluster” is the slab's in HSE06-D3(BJ), plus the named method's less HSE06-D3(BJ)'s on H10ClF3O3Si3, which is cut from each structure around the reacting atoms, with H on its 6 cut bonds. A gas is its own cluster. Those runs are PySCF's, all-electron and scalar-relativistic (X2C), with density fitting and no counterpoise correction. The functionals are in x2c-TZVPPall with added diffuse functions, and the VV10 and rVV10 terms are evaluated on densities that were converged without them. CCSD(T) is on restricted Hartree–Fock orbitals in x2c-TZVPPall, with a frozen core, and without the empty natural orbitals that MP2 and HSE06 hardly fill. MP2 adds those orbitals and the step to x2c-QZVPPall with diffuse functions, without extrapolating. Whatever the cluster leaves out, such as most of a molecule's binding by dispersion, stays the hybrid's. As a test of the cut, the change from r²SCAN+rVV10 to HSE06-D3(BJ) in the barrier differs by 0.02 eV between cluster and slab, or 1% of that value. In six steps of deposition, ωB97M-V's values on a cluster lay a mean 0.07 eV (6%) from its values on the whole slab in our DFT code, mostly binding more, and 0.19 eV (25%) for one adsorption.", "zero_point_terms": "They are harmonic, from the vibrations of 11 atoms at and around the reacting bonds, with all the others held. DFT's are from central differences of 0.03 Å, which soften the turning of an X–H, so that a free H₂'s or HF's reads up to about 200i cm⁻¹. "}, "known_errors": ["Where 17 saddles from the same search were set against experiments, mostly for small molecules on silicon and metals, r²SCAN+rVV10's energy from the gas was off by 0.38 eV on average (70% of their mean size), and too low in 16. Against seven measured activation energies of eliminations from silanes, halodisilanes and germanes in the gas, r²SCAN+rVV10 with zero-point terms was off by 0.18 eV on average (8%), and missed our mark on the changes between like reactions (0.28 eV off, or about 100% of their mean size). On those molecules ωB97M-V (7%) and CCSD(T) (5%) met our marks. The highest step of one atom's removal didn't predict the measured activation energies of eight whole etches of Si and SiO₂, and missed our mark. Three of those, all by halogens or their atoms, had a stage for which no path to a stable product was found, and the other five were off by 0.8 eV on average (about 80%). These checks, and any counts of repeated searches, are from calculations in our DFT code, another code. The quickest 26 of 28 steps that were searched afresh in both codes had the same sort of outcome, though in one a search found only a part of the path. Their r²SCAN+rVV10 barriers and other energies differed by a mean 0.018 eV (under 2%), and by at most 0.05 eV but for two reaction energies (0.13 and 0.28 eV), whose searches probably found different products. The other 2 weren't compared.", "In a random 44 steps with a whole barrier, a harder search from another seed moved that by a mean 0.04 eV (3%), and lowered no highest saddle by over 0.05 eV, but in two it found only a barrier 0.3 or 0.5 eV (5 or 48%) higher. Of eight with a partial or stray path, it lowered one by 1.05 eV (75% of those barriers' mean). Of 11 with no barrier, it gave a saddle in one. ", "Energies are electronic ones, extrapolated to no smearing, with no zero-point, thermal or entropy terms and no spin–orbit coupling. They hold for this slab and coverage, and the slab's size wasn't varied for this case.", "A lower adsorbed form may still lie nearby. ", "A surface that earlier steps prepared may not be in its lowest form. "], "reacting_bonds": {"mechanism_searched": "The reacting Si atom gains Cl, and the O atom from which it parts gains H. The proton goes by way of H₂O, which takes it and gives up one of its own.", "site_and_mechanism": "by a relay", "bonds_to_form": ["Si85–Cl148", "O150–H149", "O78–H151"], "bonds_to_break": ["Cl148–H149", "O150–H151", "Si85–O78"]}, "outcome": "Two saddles were found on the path. The step's largest rise is from the adsorbed complex to the products apart.", "values": [{"quantity": "barrier", "definition": "The energy of saddle 2 less that of the adsorbed complex. It's the path's largest rise from a minimum to a later saddle. The path itself starts 0.35 eV above the latter, and no barrier between those two was calculated.", "eV": {"r²SCAN+rVV10": 1.38, "CCSD(T) on a cluster": 1.46, "HSE06-D3(BJ)": 1.47, "rev-vdW-DF2": 1.34, "RPBE": 1.97, "ωB97M-V on a cluster": 1.39}, "agreement": "The slab's 3 methods with dispersion span 0.13 eV, or 9% of r²SCAN+rVV10's value.", "zero_point_term_to_add_eV": {"r²SCAN+rVV10": 0.02}}, {"quantity": "saddle's energy from the gas", "definition": "The energy of saddle 2 less that of the reactants apart. It's negative where the saddle lies below the gas's level.", "eV": {"r²SCAN+rVV10": 0.21, "CCSD(T) on a cluster": 0.58, "HSE06-D3(BJ)": 0.38, "rev-vdW-DF2": 0.3, "RPBE": 1.52, "ωB97M-V on a cluster": 0.43}, "agreement": "The slab's 3 methods with dispersion agree on the sign, and span 0.17 eV, or 81% of r²SCAN+rVV10's value. RPBE, without dispersion, has the same sign as r²SCAN+rVV10.", "zero_point_term_to_add_eV": {"r²SCAN+rVV10": 0.25}}, {"quantity": "reverse barrier", "definition": "The energy of saddle 2 less that of the path's end. It's the largest such rise on the way back from the path's end.", "eV": {"r²SCAN+rVV10": 0.86, "CCSD(T) on a cluster": 1.05, "HSE06-D3(BJ)": 1.04, "rev-vdW-DF2": 1.0, "RPBE": 1.95, "ωB97M-V on a cluster": 0.96}, "agreement": "The slab's 3 methods with dispersion span 0.18 eV, or 21% of r²SCAN+rVV10's value.", "zero_point_term_to_add_eV": {"r²SCAN+rVV10": 0.01}}, {"quantity": "largest rise", "definition": "Each method's own largest rise from one state to a later one, between the reactants and the products, among the states that it calculated. In r²SCAN+rVV10 it's from the adsorbed complex to the products apart. In r²SCAN+rVV10 its surface after the step lies 0.41 eV above the lowest product found, so a better way to the gas may need up to that much less.", "eV": {"r²SCAN+rVV10": 1.94, "CCSD(T) on a cluster": 1.66, "HSE06-D3(BJ)": 1.77, "rev-vdW-DF2": 1.61, "RPBE": 1.97, "ωB97M-V on a cluster": 1.73}, "agreement": "The slab's 3 methods with dispersion span 0.33 eV, or 17% of r²SCAN+rVV10's value.", "zero_point_term_to_add_eV": {"r²SCAN+rVV10": -0.13}}, {"quantity": "adsorption energy", "definition": "The energy of the adsorbed complex less that of the reactants apart. It's negative where the gas binds, and includes a proton's move to a base. Only places near the reacting sites were searched.", "eV": {"r²SCAN+rVV10": -1.17, "CCSD(T) on a cluster": -0.88, "HSE06-D3(BJ)": -1.09, "rev-vdW-DF2": -1.04, "RPBE": -0.44, "ωB97M-V on a cluster": -0.96}, "agreement": "The slab's 3 methods with dispersion agree on the sign, and span 0.13 eV, or 11% of r²SCAN+rVV10's value. RPBE, without dispersion, has the same sign as r²SCAN+rVV10.", "zero_point_term_to_add_eV": {"r²SCAN+rVV10": 0.23}}, {"quantity": "reaction energy", "definition": "The energy of the products apart less that of the reactants apart. It's negative where the step releases energy. The surface after was relaxed from this path's end, and may not be in its lowest form.", "eV": {"r²SCAN+rVV10": 0.76, "CCSD(T) on a cluster": 0.78, "HSE06-D3(BJ)": 0.68, "rev-vdW-DF2": 0.58, "RPBE": -0.19, "ωB97M-V on a cluster": 0.77}, "agreement": "The slab's 3 methods with dispersion agree on the sign, and span 0.18 eV, or 24% of r²SCAN+rVV10's value. RPBE, without dispersion, has the opposite sign to r²SCAN+rVV10.", "zero_point_term_to_add_eV": {"r²SCAN+rVV10": 0.1}}, {"quantity": "reaction energy to the lowest product found", "definition": "The same equation's energy, to the lowest product of a separate search over sites and conformers, which a learned potential proposed and DFT relaxed. No path to that product was calculated. This case's series take this value. Its route or site: by a relay. In it O78 is bonded to H151 and Si66; H151 is bonded to O78.", "eV": {"r²SCAN+rVV10": 0.35, "HSE06-D3(BJ)": 0.24, "rev-vdW-DF2": 0.16, "RPBE": -0.6}, "agreement": "The slab's 3 methods with dispersion agree on the sign, and span 0.19 eV, or 54% of r²SCAN+rVV10's value. RPBE, without dispersion, has the opposite sign to r²SCAN+rVV10."}, {"quantity": "reaction energy before anything leaves", "definition": "The energy of the path's end less that of the reactants apart.", "eV": {"r²SCAN+rVV10": -0.65, "CCSD(T) on a cluster": -0.47, "HSE06-D3(BJ)": -0.65, "rev-vdW-DF2": -0.7, "RPBE": -0.43, "ωB97M-V on a cluster": -0.53}, "agreement": "The slab's 3 methods with dispersion agree on the sign, and span 0.05 eV, or 8% of r²SCAN+rVV10's value. RPBE, without dispersion, has the same sign as r²SCAN+rVV10.", "zero_point_term_to_add_eV": {"r²SCAN+rVV10": 0.24}}, {"quantity": "desorption energy of what leaves", "definition": "The energy of the products apart less that of the path's end. It includes the surface's relaxation afterwards, and no barrier to it was searched for. In r²SCAN+rVV10 its surface after the step lies 0.41 eV above the lowest product found, so a better way to the gas may need up to that much less.", "eV": {"r²SCAN+rVV10": 1.42, "CCSD(T) on a cluster": 1.26, "HSE06-D3(BJ)": 1.33, "rev-vdW-DF2": 1.27, "RPBE": 0.23, "ωB97M-V on a cluster": 1.3}, "agreement": "The slab's 3 methods with dispersion agree on the sign, and span 0.15 eV, or 11% of r²SCAN+rVV10's value. RPBE, without dispersion, has the same sign as r²SCAN+rVV10.", "zero_point_term_to_add_eV": {"r²SCAN+rVV10": -0.14}}], "rate_constants": {"about": "log₁₀ of rates in s⁻¹ over one saddle at one site, by harmonic transition-state theory. Each takes its method's energies, and r²SCAN+rVV10's quantum vibrations of the atoms that the zero-point terms cover, with those under 50 cm⁻¹ raised to that. The spread is that of the methods with dispersion. It isn't the whole error, since tunnelling, other paths, anharmonic motion and the other atoms' entropy are left out. None is given where a barrier is too low for the theory, or from a molecule that the method binds by under 3kT. They haven't been checked against measurements, and aren't rates of growth or etching.", "tables": [{"of": "From the adsorbed complex over saddle 2. The products lie above this saddle, so the whole step can be far slower.", "rates": [{"celsius": 25, "log10_per_second": {"r²SCAN+rVV10": -11.9, "CCSD(T) on a cluster": -13.2, "HSE06-D3(BJ)": -13.4, "rev-vdW-DF2": -11.1, "RPBE": -21.8, "ωB97M-V on a cluster": -12.0}, "spread_in_decades": 2.3}, {"celsius": 250, "log10_per_second": {"r²SCAN+rVV10": -1.8, "CCSD(T) on a cluster": -2.5, "HSE06-D3(BJ)": -2.6, "rev-vdW-DF2": -1.3, "RPBE": -7.4, "ωB97M-V on a cluster": -1.8}, "spread_in_decades": 1.3}, {"celsius": 600, "log10_per_second": {"r²SCAN+rVV10": 3.7, "CCSD(T) on a cluster": 3.2, "HSE06-D3(BJ)": 3.1, "rev-vdW-DF2": 3.9, "RPBE": null, "ωB97M-V on a cluster": 3.6}, "spread_in_decades": 0.8}]}, {"of": "Backwards from the path's end over saddle 2. The molecule can desorb instead, so this doesn't rank gases by how readily they react.", "rates": [{"celsius": 25, "log10_per_second": {"r²SCAN+rVV10": -4.1, "CCSD(T) on a cluster": -7.3, "HSE06-D3(BJ)": -7.0, "rev-vdW-DF2": -6.3, "RPBE": -22.4, "ωB97M-V on a cluster": -5.7}, "spread_in_decades": 3.2}, {"celsius": 250, "log10_per_second": {"r²SCAN+rVV10": 2.0, "CCSD(T) on a cluster": 0.2, "HSE06-D3(BJ)": 0.3, "rev-vdW-DF2": 0.7, "RPBE": null, "ωB97M-V on a cluster": 1.1}, "spread_in_decades": 1.8}, {"celsius": 600, "log10_per_second": {"r²SCAN+rVV10": 5.2, "CCSD(T) on a cluster": 4.1, "HSE06-D3(BJ)": 4.2, "rev-vdW-DF2": 4.4, "RPBE": null, "ωB97M-V on a cluster": 4.6}, "spread_in_decades": 1.1}]}]}, "notes": ["In the adsorbed complex a proton is already shared or has passed to a base, and no other bond has changed. That is the lowest state found before the highest saddle.", "Where two minima follow each other on the path, the saddle between them wasn't located. They can differ in conformation or in bonding."], "states": {"about": "All of these are r²SCAN+rVV10's, unless a key names another method. An atom's number is its place in the cell, and a bonded neighbour is any atom within about 1.3 times the sum of the covalent radii, which at a saddle can be a mere contact. Energies count from the surface before the step, with any arriving gas far away. An imaginary wavenumber is from DFT's curvature along a direction that the optimiser's model gave, so its size is roughly a lower limit. Stiff vibrations are the harmonic ones above 1300 cm⁻¹, of the atoms around the reacting bonds alone. A slab's gap and edges are those of the whole thin slab at its k-points, surface states and underside included, so they aren't the material's own. Where a molecule has no bound empty level, its LUMO is a state of its box. The dipole is the whole cell's, and is positive where its positive end is on top. Bader's charges are from VASP's smooth valence density, in basins that critic2 found, and in tests lay up to 0.23 e from those of our DFT code (about 6% of Si's, and 10% of H's). ", "in_order": [{"state": "the surface before the step", "is": "a minimum", "lengths_Å": {"Si85–O78": 1.58}, "bonded_neighbours_Å": {"O78": "Si85 1.58, Si66 1.62", "Si85": "F145 1.57, F146 1.58, F144 1.60, O78 1.58"}, "bader_charges_e": {"O78": -1.63, "Si85": 3.28}, "gap_eV": {"r²SCAN+rVV10": 6.26, "HSE06-D3(BJ)": 7.45}, "band_edges_from_the_vacuum_eV": {"r²SCAN+rVV10": {"highest_filled": -8.18, "lowest_empty": -1.93}, "HSE06-D3(BJ)": {"highest_filled": -9.12, "lowest_empty": -1.67}}, "dipole_e_Å": -0.07, "angles_deg": {"Si85–O78–Si66": 161}}, {"state": "the first arriving gas", "is": "a molecule of HCl", "lengths_Å": {"Cl148–H149": 1.28}, "stiff_vibrations_per_cm": [2979], "bonded_neighbours_Å": {"Cl148": "H149 1.28", "H149": "Cl148 1.28"}, "bader_charges_e": {"Cl148": -0.3, "H149": 0.3}, "homo_lumo_gap_eV": {"r²SCAN+rVV10": 7.79, "HSE06-D3(BJ)": 8.3}}, {"state": "the second arriving gas", "is": "a molecule of H₂O", "lengths_Å": {"O150–H151": 0.96}, "stiff_vibrations_per_cm": [1629, 3778, 3882], "bonded_neighbours_Å": {"O150": "H151 0.96, H152 0.96", "H151": "O150 0.96"}, "bader_charges_e": {"O150": -1.25, "H151": 0.62}, "homo_lumo_gap_eV": {"r²SCAN+rVV10": 7.19, "HSE06-D3(BJ)": 7.95}}, {"state": "the adsorbed complex", "is": "a minimum off the path, the lowest that was found before the step's heavy atoms react, which may lie at another site", "energy_eV": -1.17, "lengths_Å": {"O150–H149": 1.05, "Cl148–H149": 1.83, "O150–H151": 0.98, "H152–O122": 1.44, "Cl148–H140": 2.05}, "stiff_vibrations_per_cm": [1343, 1644, 1691, 2167, 2492, 3577], "bonded_neighbours_Å": {"O122": "H128 0.99, Si88 1.65", "H140": "O134 0.98", "Cl148": "none", "H149": "O150 1.05", "O150": "H151 0.98, H149 1.05, H152 1.05", "H151": "O150 0.98", "H152": "O150 1.05"}, "bader_charges_e": {"O122": -1.49, "H140": 0.67, "Cl148": -0.71, "H149": 0.65, "O150": -1.3, "H151": 0.7, "H152": 0.69, "sum over the atoms from the gas": 0.04}, "gap_eV": {"r²SCAN+rVV10": 6.0, "HSE06-D3(BJ)": 6.89}, "dipole_e_Å": 0.11}, {"state": "the path's start", "is": "a minimum", "energy_eV": -0.83, "lengths_Å": {"Si85–Cl148": 4.53, "O150–H149": 1.52, "O78–H151": 3.72, "Cl148–H149": 1.37, "O150–H151": 0.97, "Si85–O78": 1.59}}, {"state": "saddle 1", "is": "a saddle", "energy_eV": 0.05, "lengths_Å": {"Si85–Cl148": 2.88, "O150–H149": 1.08, "O78–H151": 3.18, "Cl148–H149": 1.74, "O150–H151": 0.98, "Si85–O78": 1.65}, "angles_deg": {"H149–Cl148–Si85": 87, "O78–Si85–Cl148": 91, "Cl148–H149–O150": 168, "H151–O150–H149": 100, "O150–H151–O78": 108, "Si85–O78–H151": 75}, "stiff_vibrations_per_cm": [1608, 1677, 1974, 2725, 3574], "bonded_neighbours_Å": {"O78": "Si66 1.62, Si85 1.65", "Si85": "F145 1.60, F146 1.61, F144 1.68, O78 1.65, O77 1.99", "Cl148": "none", "H149": "O150 1.08", "O150": "H151 0.98, H152 1.03, H149 1.08", "H151": "O150 0.98"}, "bader_charges_e": {"O78": -1.62, "Si85": 3.27, "Cl148": -0.65, "H149": 0.63, "O150": -1.29, "H151": 0.7}, "gap_eV": {"r²SCAN+rVV10": 5.78, "HSE06-D3(BJ)": 6.7}, "dipole_e_Å": -0.09, "other_bonds_since_the_reactants": "O77–Si85 formed"}, {"state": "intermediate 1", "is": "a minimum", "energy_eV": -0.47, "lengths_Å": {"Si85–Cl148": 2.22, "O150–H149": 1.02, "O78–H151": 2.88, "Cl148–H149": 2.84, "O150–H151": 0.98, "Si85–O78": 1.66}}, {"state": "intermediate 2", "is": "a minimum", "energy_eV": -0.47, "lengths_Å": {"Si85–Cl148": 2.23, "O150–H149": 1.03, "O78–H151": 2.92, "Cl148–H149": 2.85, "O150–H151": 0.98, "Si85–O78": 1.66}}, {"state": "saddle 2", "is": "a saddle", "energy_eV": 0.21, "lengths_Å": {"Si85–Cl148": 2.02, "O150–H149": 0.98, "O78–H151": 1.05, "Cl148–H149": 2.89, "O150–H151": 1.48, "Si85–O78": 2.17}, "angles_deg": {"H149–Cl148–Si85": 92, "O78–Si85–Cl148": 90, "Cl148–H149–O150": 95, "H151–O150–H149": 97, "O150–H151–O78": 169, "Si85–O78–H151": 94}, "stiff_vibrations_per_cm": [1485, 1691, 2240, 3375, 3537], "bonded_neighbours_Å": {"O78": "H151 1.05, Si66 1.67, Si85 2.17", "Si85": "F146 1.57, F144 1.59, F145 1.64, Cl148 2.02, O78 2.17", "Cl148": "Si85 2.02", "H149": "O150 0.98", "O150": "H149 0.98, H152 0.98", "H151": "O78 1.05"}, "bader_charges_e": {"O78": -1.51, "Si85": 3.2, "Cl148": -0.71, "H149": 0.68, "O150": -1.33, "H151": 0.67}, "gap_eV": {"r²SCAN+rVV10": 6.33, "HSE06-D3(BJ)": 7.53}, "dipole_e_Å": -0.06}, {"state": "the path's end", "is": "a minimum", "energy_eV": -0.65, "lengths_Å": {"Si85–Cl148": 1.98, "O150–H149": 0.98, "O78–H151": 0.99, "Cl148–H149": 3.33, "O150–H151": 1.68, "Si85–O78": 4.03}, "stiff_vibrations_per_cm": [1680, 3158, 3491, 3677], "bonded_neighbours_Å": {"O78": "H151 0.99, Si66 1.63", "Si85": "F144 1.56, F145 1.58, F146 1.58, Cl148 1.98", "Cl148": "Si85 1.98", "H149": "O150 0.98", "O150": "H152 0.97, H149 0.98", "H151": "O78 0.99"}, "bader_charges_e": {"O78": -1.5, "Si85": 3.21, "Cl148": -0.71, "H149": 0.68, "O150": -1.33, "H151": 0.69}, "gap_eV": {"r²SCAN+rVV10": 6.3, "HSE06-D3(BJ)": 7.44}, "dipole_e_Å": 0.24}, {"state": "the surface after the step", "is": "a minimum", "lengths_Å": {"O78–H151": 0.97}, "stiff_vibrations_per_cm": [3692], "bonded_neighbours_Å": {"O78": "H151 0.97, Si66 1.66", "H151": "O78 0.97"}, "bader_charges_e": {"O78": -1.46, "H151": 0.67}, "gap_eV": {"r²SCAN+rVV10": 6.2, "HSE06-D3(BJ)": 7.34}, "band_edges_from_the_vacuum_eV": {"r²SCAN+rVV10": {"highest_filled": -7.92, "lowest_empty": -1.71}, "HSE06-D3(BJ)": {"highest_filled": -8.86, "lowest_empty": -1.52}}, "dipole_e_Å": 0.14}, {"state": "the first leaving gas", "is": "a molecule of H₂O", "lengths_Å": {"O150–H149": 0.96}, "stiff_vibrations_per_cm": [1630, 3777, 3881], "bonded_neighbours_Å": {"H149": "O150 0.96", "O150": "H152 0.96, H149 0.96"}, "bader_charges_e": {"H149": 0.61, "O150": -1.22}, "homo_lumo_gap_eV": {"r²SCAN+rVV10": 7.2, "HSE06-D3(BJ)": 7.96}}, {"state": "the second leaving gas", "is": "a molecule of SiClF₃", "lengths_Å": {"Si85–Cl148": 2.0}, "bonded_neighbours_Å": {"Si85": "F144 1.57, F146 1.57, F145 1.57, Cl148 2.00", "Cl148": "Si85 2.00"}, "bader_charges_e": {"Si85": 3.22, "Cl148": -0.74}, "homo_lumo_gap_eV": {"r²SCAN+rVV10": 8.68, "HSE06-D3(BJ)": 9.22}}]}, "structures": {"about": "Positions in Å of the reacting groups and the atoms that hold them, with the vacuum along +z. The minima and saddles are r²SCAN+rVV10's. The slab is periodic in its plane, so two bonded atoms may be printed a cell apart.", "the path's start": "Si66 4.14 0.94 12.47; O77 1.26 -0.79 13.06; O78 3.80 -0.01 13.74; Si85 2.97 -0.80 14.84; F144 3.97 -0.83 16.11; F145 2.80 -2.33 14.55; F146 1.72 -0.09 15.48; Cl148 1.78 2.25 17.99; H149 3.12 1.97 17.89; O150 4.58 1.61 17.68; H151 4.57 0.72 17.31; H152 4.95 2.18 16.98", "saddle 1": "Si66 4.07 0.84 12.58; O77 1.19 -0.90 13.45; O78 3.50 0.02 13.85; Si85 2.71 -1.16 14.69; F144 3.88 -1.18 15.90; F145 3.14 -2.50 13.93; F146 1.61 -1.82 15.66; Cl148 1.58 0.82 16.46; H149 3.21 1.13 16.99; O150 4.27 1.16 17.18; H151 4.53 0.28 16.85; H152 4.69 1.87 16.56", "saddle 2": "Si66 4.16 0.96 12.70; O77 1.28 -0.74 12.89; O78 3.74 0.24 14.14; Si85 2.96 -1.34 15.42; F144 4.29 -1.03 16.24; F145 2.52 -2.60 16.36; F146 3.17 -2.19 14.11; Cl148 1.38 -0.18 15.91; H149 3.02 2.20 16.00; O150 3.85 1.71 16.18; H151 3.87 0.92 14.94; H152 4.54 2.42 16.16", "the path's end": "Si66 4.18 0.97 12.51; O77 1.31 -0.83 13.03; O78 3.80 -0.11 13.68; Si85 2.69 -1.76 17.19; F144 3.32 -0.97 18.38; F145 2.42 -3.22 17.71; F146 3.77 -1.94 16.05; Cl148 1.01 -0.96 16.48; H149 2.96 1.65 15.82; O150 3.67 1.03 16.09; H151 3.78 0.27 14.60; H152 4.39 1.63 16.32"}, "run_times": ["search for the lowest product with the learned potential PET-MAD and D3(BJ), 3 runs (147 to 152 atoms): 420 to 991 s each on 16 vCPUs (AMD EPYC).", "relaxations with the learned potential PET-MAD and D3(BJ) (147 atoms): 961 s on 8 vCPUs (AMD EPYC).", "search for the step's paths with the learned potential PET-MAD and D3(BJ) (152 atoms): 9,062 s on 16 vCPUs (AMD EPYC).", "starts for a second search with the learned potential PET-MAD and D3(BJ) (152 atoms): 910 s on 8 vCPUs (AMD EPYC).", "searches for saddles and their ends with a learned potential, and not DFT (152 atoms): 162 s on one shared H100.", "single points on a second search's paths with the learned potential PET-MAD and D3(BJ) (152 atoms): 507 s on 4 vCPUs (AMD EPYC).", "first guesses at the step's saddles with the learned potential PET-MAD and D3(BJ) (149 atoms): 474 s on 16 vCPUs (AMD EPYC).", "relaxations with a learned potential, and not DFT (144 atoms): 40 s on one shared H100.", "checks of the proposed structures with the learned potential PET-MAD and D3(BJ) (149 atoms): 46 s on 8 vCPUs (AMD EPYC).", "search for adsorbed complexes with the learned potential PET-MAD and D3(BJ), 2 runs (152 atoms): 874 to 949 s each on 16 vCPUs (Intel Xeon).", "single points of a molecule or a capped cluster in HSE06-D3(BJ), ωB97M-V, r²SCAN+rVV10, in a triple-zeta basis, in PySCF, 10 runs (2 to 20 atoms): 6 to 220 s each on 8 vCPUs (AMD EPYC, Intel Xeon).", "CCSD(T) of a molecule or a capped cluster in a triple-zeta basis, with MP2 in a quadruple-zeta one, in PySCF, 5 runs (15 to 20 atoms): 386 to 2,292 s each on 16 vCPUs (AMD EPYC, Intel Xeon).", "CCSD(T) of a molecule or a capped cluster in a triple-zeta basis, with MP2 in a quadruple-zeta one, in PySCF, 5 runs (2 to 12 atoms): 6 to 44 s each on 8 vCPUs (AMD EPYC, Intel Xeon)."]}